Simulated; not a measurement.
{"formula": "K3AgCo2Cl8", "space_group": "P-3m1", "property": "effective masses", "method": {"name": "r²SCAN+U+rVV10 without spin–orbit coupling or phonons, as the bare bands' conductivity masses, averaged over each edge's carriers at 300 K", "program": "The DFT code and BoltzTraP2 26.3.1"}, "notes": ["A carrier's mass is the harmonic mean over directions.", "The distance to the next band is the least at one k-point, among the states within 0.1 eV of the edge.", "The masses are averaged over magnetic domains.", "The moments are held in their order, which a real crystal may have lost at 300 K. Another order, even of nearly the same energy, can halve or double a heavy mass.", "Values are capped at 50 mₑ. A heavier mass is only rough, and the interpolation's noise can make it far too light.", "These masses can depend strongly on the U, and with the same U two codes differed by a quarter in one of our tests. Real carriers in such a crystal may hop as small polarons, which are left out.", "The remaining notes are on the crystal's structure and ground state.", "In our tests on five chlorides and bromides, the gap in r²SCAN with a U was up to 1.5 eV too narrow.", "r²SCAN+U+rVV10 can choose the wrong magnetic order, or give one to a crystal that really has none."], "caution": "Some of these results are doubtful; see the notes after them.", "structure": {"cell": {"a": 7.08, "c": 8.81}, "sites": [["K", "1a", 0, 0, 0], ["K", "2d", "1/3", "2/3", 0.393], ["Ag", "1b", 0, 0, 0.5], ["Co", "2d", "1/3", "2/3", 0.8071], ["Cl", "2d", "1/3", "2/3", 0.0584], ["Cl", "6i", 0.1661, 0.8339, 0.6953]], "relaxed_in": "r²SCAN+U+rVV10 (U = 2.3 eV on Co)", "starting_structure": "a calculated one from the Alexandria database"}, "values": {"electron_mass_mₑ": 10, "electron_masses_by_direction_mₑ": {"in the ab plane": 9.6, "along c": 12}, "electron_density_of_states_mass_mₑ": 5.4, "effective_density_of_conduction_states_at_300_K_per_cm3": 3.2e+20, "distance_to_the_next_conduction_band_of_its_spin_eV": 0.09, "hole_mass_mₑ": 3.0, "hole_masses_by_direction_mₑ": {"in the ab plane": 2.0, "along c": "over 50"}, "hole_density_of_states_mass_mₑ": 5.3, "effective_density_of_valence_states_at_300_K_per_cm3": 3e+20, "distance_to_the_next_valence_band_of_its_spin_eV": 0.16}, "ground_state": {"method": "r²SCAN+U+rVV10", "program": "dft", "energy_above_hull_meV_per_atom": 59, "magnetic_order": "antiferromagnetic"}, "notes_on_the_results": {"notes": ["Holes: 2.00 mₑ in the ab plane and 94 along c, with a harmonic mean of 2.96. Their density-of-states mass, with all bands and valleys, is 5.27 mₑ. At the edge's own wavevector, the next band of its spin lies 0.25 eV lower. Among the states within 0.1 eV of the edge, that vertical distance falls to about 0.16 eV.", "The magnetic cell is twice as large as the crystal's primitive cell. That folds the bands, so the next band can be the same one, brought from another wavevector."], "on_the_method": {"known_error": "We have no test on magnets or on bands as narrow as its electrons', whose masses depend strongly on the functional and the U, and whose real carriers often hop as small polarons."}}, "run_times": {"this_property": ["r²SCAN+U+rVV10 single point with band energies, 8 runs (28 atoms, 72 k-points, spin-polarised): from 33 s (bands at 26 k-points) to 3.7 min (bands at 160 k-points) on 16 vCPUs, summing to 21 min.", "BoltzTraP2, band interpolation and Boltzmann transport (28 atoms, 18 bands, 389 irreducible k-points): 5 s on 4 vCPUs (AMD EPYC).", "Together these used 5.7 vCPU-hours."]}}